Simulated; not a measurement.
{"formula": "Pd2Au5Zn5", "space_group": "C2/m", "property": "relaxed structure and formation energy", "method": {"name": "r²SCAN", "program": "dft", "known_error": "On alloys and other crystals with few anions or none in our tests, it missed measured formation enthalpies by 0.05 eV per atom and volumes by 1.5% on average. Its competing phases and elements may have used any of our builds. Put on one zero, their energies agreed within 0.13 meV per atom in nine of ten, but about one magnetic run in fifty ended in another state."}, "notes": ["The values with spin–orbit coupling rest on a further run, with no atom moved. All the others leave it out.", "The hull is built from a list of measured and predicted phases of these elements, in the same method. Most of those were relaxed by a learned potential and then loosely by DFT, which in a few left the potential's cell as it was.", "In our tests the cohesive energies of 22 transition metals missed by 0.4 eV per atom on average, and a compound carries its elements' errors in proportion.", "The states at the Fermi level are averaged over about 0.1 eV.", "A label such as Au1 counts that element's sites, in the structure's order.", "The formation energy is relative to fcc Pd (ferromagnetic in r²SCAN, unlike the real metal; the moments lower that metal by about 10 meV per Pd atom), fcc Au and hcp Zn.", "Our list of phases has no other structure of this formula, so none was compared."], "values": {"formation_energy_eV_per_atom": -0.254, "energy_above_hull_meV_per_atom": 73, "cohesive_energy_eV_per_atom": 2.98, "band_gap_eV": 0.0, "states_at_fermi_level_per_eV_per_atom": 0.27, "unenhanced_sommerfeld_coefficient_mJ_per_K2_per_mol_of_atoms": 0.63, "density_g_per_cm3": 13.21, "volume_Å3_per_atom": 15.97, "magnetic_order": "none", "formation_energy_with_spin_orbit_eV_per_atom": -0.256, "band_gap_with_spin_orbit_eV": 0.0, "states_at_fermi_level_with_spin_orbit_per_eV_per_atom": 0.27, "dimensions_of_bonding": 3, "is_polar": false, "nearest_neighbours_Å": {"Pd–Zn": 2.52, "Au–Zn": 2.63}, "neighbours": {"Pd": "5 Zn (2 at 2.52 and 3 at 2.54 Å) and 6 Au at 2.79 to 3.03 Å", "Au1": "6 Zn (4 at 2.63 and 2 at 2.67 Å) and 2 Au at 2.85 Å", "Au2": "7 Zn at 2.66 to 3.14 Å, 3 Pd (1 at 2.85 and 2 at 3.03 Å) and 4 Au (1 at 2.89, 1 at 2.98 and 2 at 3.27 Å)", "Au3": "7 Zn at 2.68 to 3.08 Å, 3 Pd (1 at 2.79 and 2 at 2.93 Å) and 2 Au at 2.85 and 2.98 Å", "Zn1": "2 Pd at 2.52 Å and 6 Au (4 at 2.66 and 2 at 2.74 Å)", "Zn2": "3 Pd (1 at 2.52 and 2 at 2.54 Å) and 7 Au at 2.78 to 3.14 Å", "Zn3": "1 Pd at 2.54 Å, 7 Au at 2.63 to 2.92 Å and 1 Zn at 2.78 Å"}, "lowest_mixture_of_other_formulas": [{"formula": "Au5Zn3", "space_group": "Ibam", "share_of_atoms": 0.667, "formation_energy_eV_per_atom": -0.192, "structure_is_from": "the Materials Project"}, {"formula": "PdZn", "space_group": "P4/mmm", "share_of_atoms": 0.333, "formation_energy_eV_per_atom": -0.596, "structure_is_from": "the Materials Project"}], "energy_above_that_mixture_meV_per_atom": 73}, "structure": {"cell": {"a": 7.352, "b": 4.466, "c": 11.86, "beta": 100.08}, "sites": [["Pd", "4i", 0.4666, 0, 0.285], ["Au", "2a", 0, 0, 0], ["Au", "4i", 0.1725, 0, 0.5803], ["Au", "4i", 0.2399, 0, 0.8353], ["Zn", "2d", 0, 0.5, 0.5], ["Zn", "4i", 0.1337, 0, 0.312], ["Zn", "4i", 0.3655, 0, 0.069]], "relaxed_in": "r²SCAN", "before_relaxation": {"source": "a calculated one from the Alexandria database", "space_group": "C2/m", "cell": {"a": 7.453, "b": 4.561, "c": 11.885, "beta": 99.85}, "sites": [["Pd", "4i", 0.471, 0, 0.2853], ["Au", "2a", 0, 0, 0], ["Au", "4i", 0.1714, 0, 0.5794], ["Au", "4i", 0.2326, 0, 0.8327], ["Zn", "2d", 0, 0.5, 0.5], ["Zn", "4i", 0.1347, 0, 0.3057], ["Zn", "4i", 0.3657, 0, 0.0681]]}}, "notes_on_the_results": {"notes": ["DFT reaches this structure both by itself and after a learned potential has taken the relaxation's first steps. No distortion of lower symmetry was looked for, except any that an order of spins or orbitals brings, so the crystal may be unstable against one.", "No lower state came from starting with parallel or opposed spins."]}, "run_times": {"relaxation_and_ground_state": ["The learned potential PET-MAD, first guess at the structure, which DFT may not use (12 atoms): 11 s on 4 vCPUs (Intel Xeon).", "r²SCAN single point, 4 runs (12 atoms): from 25 s to 27 s (both of those: 192 k-points, light settings) on 4 vCPUs (Intel Xeon), summing to 1.8 min.", "r²SCAN single point, 9 runs: from 7 s (12 atoms, 192 k-points, spin-polarised, light settings) to 65 s (24 atoms, 96 k-points, spin-polarised, light settings) on 16 vCPUs, summing to 4.5 min.", "r²SCAN relaxation, 3 runs (12 atoms): from 10 s (72 k-points, 5 steps) to 52 s (576 k-points, 4 steps) on 16 vCPUs (Intel Xeon), summing to 1.8 min.", "r²SCAN single point with band energies (12 atoms, 243 k-points, bands at 338 k-points): 38 s on 16 vCPUs (Intel Xeon).", "r²SCAN single point with density of states (12 atoms, 98 k-points, 784-point k-mesh for the density of states): 16 s on 16 vCPUs (Intel Xeon).", "r²SCAN+SOC single point with density of states (12 atoms, 98 k-points, 784-point k-mesh for the density of states): 59 s on 16 vCPUs (Intel Xeon).", "Together these used 2.3 vCPU-hours."]}}